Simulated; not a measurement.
{"formula": "Ca6Rh2Ag", "space_group": "Immm", "property": "Bader charges", "method": {"name": "r²SCAN, with Bader's analysis of the density", "program": "our DFT code", "known_error": "In our tests on over 100 crystals, our DFT code's and VASP's mean charges of an element differed by 0.01 e in the median, and by about 0.3 e at most, in perchlorates, where our DFT code's match a calculation with all the electrons."}, "notes": ["Sites are numbered by element in the order of the structure's list, and are given only where an element's atoms differ by 0.05 e or more.", "A Bader charge is not an oxidation state: in a salt it's usually smaller, and in an alloy it also counts how the atoms share the space.", "Our own script averages the atoms' charges, and gives any maximum of the density on a bond between two like atoms of a non-metal or metalloid to those atoms."], "caution": "Some of these results are doubtful; see the notes after them.", "structure": {"cell": {"a": 9.606, "b": 9.665, "c": 10.794}, "sites": [["Ca", "8l", 0, 0.301, 0.2424], ["Ca", "8m", 0.1755, 0, 0.1602], ["Ca", "8n", 0.2881, 0.3226, 0], ["Rh", "4g", 0, 0.1918, 0], ["Rh", "4i", 0, 0, 0.3759], ["Ag", "2b", 0, 0.5, 0.5], ["Ag", "2d", 0.5, 0, 0.5]], "relaxed_in": "r²SCAN", "starting_structure": "a calculated one from the Alexandria database"}, "values": {"mean_charges_e": null}, "ground_state": {"method": "r²SCAN", "program": "our DFT code", "energy_above_hull_meV_per_atom": 24, "magnetic_order": "ferromagnetic"}, "notes_on_the_results": {"notes": ["A run for this analysis departs from the ground state's: a moment differs by 0.51 μB. So one of the two isn't converged, or they are in different states. For that reason its figures, which follow, don't count as the crystal's values.", "Bader charges, in e, as each element's mean: Ca +1.15, Rh −2.49 and Ag −1.93.", "Where an element's atoms differ, their charges by site are: Ca1 +1.07, Ca2 +1.16, Ca3 +1.22, Rh1 −2.43, Rh2 −2.54, Ag1 −2.49 and Ag2 −1.37.", "The atoms' regions have mean volumes, in Å³, of: Ca 18.5, Rh 44.4 and Ag 50.5.", "The remaining notes are on the crystal's structure and ground state.", "DFT often gives a metal weak moments that the real one lacks, so this one's may not be real."]}, "run_times": {"this_property": ["Our DFT code, r²SCAN single point with Bader charges, 2 runs (18 atoms, 192 k-points, spin-polarised): 93 s to 2.1 min each on 16 vCPUs (AMD EPYC)."]}}